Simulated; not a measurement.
{"formula": "Pt9In2Al", "space_group": "P4/mmm", "property": "Bader charges", "method": {"name": "r²SCAN, with Bader's analysis of the density", "program": "our DFT code", "known_error": "In our tests on over 100 crystals, our DFT code's and VASP's mean charges of an element differed by 0.01 e in the median, and by about 0.3 e at most, in perchlorates, where our DFT code's match a calculation with all the electrons."}, "notes": ["Sites are numbered by element in the order of the structure's list, and are given only where an element's atoms differ by 0.05 e or more.", "A Bader charge is not an oxidation state: in a salt it's usually smaller, and in an alloy it also counts how the atoms share the space.", "Our own script averages the atoms' charges, and gives any maximum of the density on a bond between two like atoms of a non-metal or metalloid to those atoms.", "Electrons between the atoms, as in an electride, count as an atom's unless the density has a maximum there.", "The values leave out spin–orbit coupling."], "values": {"mean_charges_e": {"Pt": -0.5, "In": 1.14, "Al": 2.18}, "charges_of_unlike_sites_e": {"Pt1": -0.54, "Pt2": -0.38, "Pt3": -0.42, "Pt4": -0.58}, "mean_basin_volumes_Å3": {"Pt": 17.5, "In": 12.8, "Al": 5.1}}, "structure": {"cell": {"a": 3.972, "c": 11.937}, "sites": [["Pt", "1a", 0, 0, 0], ["Pt", "2e", 0, 0.5, 0.5], ["Pt", "2g", 0, 0, 0.3284], ["Pt", "4i", 0, 0.5, 0.1565], ["In", "2h", 0.5, 0.5, 0.3304], ["Al", "1c", 0.5, 0.5, 0]], "relaxed_in": "r²SCAN", "starting_structure": "a calculated one from the Alexandria database"}, "ground_state": {"method": "r²SCAN", "program": "our DFT code", "energy_above_hull_meV_per_atom": 7, "magnetic_order": "none"}, "run_times": {"this_property": ["Our DFT code, r²SCAN single point with Bader charges (12 atoms, 486 k-points): 36 s on 4 vCPUs (AMD EPYC)."]}}